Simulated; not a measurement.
{"formula": "Ru2TiSi", "space_group": "Fm-3m", "property": "Raman spectrum", "method": {"name": "harmonic modes at Γ, from force constants, Born charges and Raman tensors by perturbation theory in r²SCAN, with Placzek's formula for a powder's areas at 532 nm and 300 K, off resonance", "program": "The DFT code, with our own scripts for the modes, their symmetries and their areas", "known_error": "In our tests on 40 insulators, half of 110 measured Raman lines were met within 1.4%, and nine in ten within 7%."}, "notes": ["The remaining notes are on the crystal's structure and ground state.", "In an intermetallic compound, boride, carbide or silicide of a transition metal, the gap in r²SCAN can be too wide as well as too narrow."], "caution": "Some of these results are doubtful; see the notes after them.", "structure": {"cell": {"a": 5.96}, "sites": [["Ru", "8c", 0.25, 0.25, 0.25], ["Ti", "4a", 0, 0, 0], ["Si", "4b", 0.5, 0.5, 0.5]], "relaxed_in": "r²SCAN", "starting_structure": "a calculated one from the Materials Cloud three-dimensional crystals database, as copied in the data set Massive Atomic Diversity"}, "values": {"lines_allowed_by_symmetry": 1, "strongest_line_cm-1": 266, "strongest_line_percent_of_area": null, "strongest_line_efficiency_1e-9_per_cm_per_sr": null, "total_efficiency_1e-9_per_cm_per_sr": null, "lines": [{"frequency_cm-1": 266, "symmetry": "T2g", "area_percent_of_strongest": null, "kinetic_energy_and_motion": "Ru 100%"}], "optical_modes_by_where_symmetry_allows_them": {"Raman": "T2g", "infrared": "2T1u"}, "mean_electronic_permittivity": 25.67}, "ground_state": {"method": "r²SCAN", "program": "dft", "energy_above_hull_meV_per_atom": 0, "magnetic_order": "none"}, "notes_on_the_results": {"notes": ["In r²SCAN the crystal has almost no gap, so any laser would be in resonance.", "In r²SCAN the least direct gap is only 0.70 eV, just under our limit of 0.7 eV, below which a response of third order depends strongly on the gap, and may not be converged. So the lines' areas are unsettled, and nothing that rests on them counts as a value.", "By the unsettled areas, the line of largest area, at 266 cm⁻¹ and of symmetry T2g, has an efficiency of 5002 × 10⁻⁹ per cm and steradian.", "With a least direct gap of only 0.70 eV in r²SCAN, the Raman strengths are rough, and in our test a gap of 1.2 eV gave ZnO the wrong strongest line. They grow fast as a gap narrows, so any error in the gap shows in them, and a laser of 2.33 eV that is near the real gap, or above it, gives other strengths, by resonance.", "A separate calculation of its harmonic spectrum, by frozen waves, found no imaginary mode at its own wavevectors."]}, "run_times": {"this_property": ["r²SCAN DFPT Γ-point phonons, permittivity and Born charges with their ground state (4 atoms, 9×9×9 k-mesh, 14×14×14 k-mesh for the density and further k-points of its own for the field's response): 43 s on 4 vCPUs (Intel Xeon 6975P-C).", "r²SCAN DFPT Raman tensors and χ⁽²⁾ with their ground state (4 atoms, 6×6×6 k-mesh, 16×16×16 k-mesh for the density and further k-points of its own for the field's response): 95 s on 16 vCPUs (AMD EPYC).", "Together these used 28 vCPU-minutes."]}}